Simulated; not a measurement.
{"material": "amorphous Ge₄₉Te₂₉Se₂₂", "nominal_atomic_percent": {"Ge": 49.0, "Se": 22.0, "Te": 29.0}, "how_its_cells_were_made": "A learned potential (a NEP) cooled 6 melts of about 100 atoms (starting temperature 1200 K) at 0.7 K/ps, under 0.3 GPa, and another, PET-MAD, annealed them. VASP, in r²SCAN+rVV10 without spin, then relaxed each glass's atoms and volume at 0 K. The melts were cooled under a load, which was chosen to bring six trial glasses near their measured densities. So fast a quench leaves more disorder than a real glass has, and the composition may really crystallise or unmix.", "cell": "Number 6 of 6. One cell's values scatter about the glass's.", "atoms_in_the_cell": {"Ge": 49, "Se": 22, "Te": 29}, "structure": {"method": "A learned potential's quench, last relaxed in r²SCAN+rVV10 by our DFT code.", "cubic_cell_side_angstrom": 14.199, "positions_angstrom": {"Ge": [[11.04, 12.13, 10.33], [8.31, 1.62, 4.73], [10.46, 12.41, 6.71], [8.71, 13.22, 1.75], [12.89, 5.08, 2.27], [6.84, 11.37, 6.63], [5.03, 11.16, 9.76], [9.61, 6.68, 2.76], [3.33, 3.64, 5.98], [2.04, 4.13, 10.33], [10.14, 3.91, 11.96], [0.94, 10.91, 2.29], [3.77, 12.08, 6.41], [7.6, 5.02, 12.3], [8.23, 7.17, 7.6], [4.52, 4.29, 1.01], [7.64, 8.81, 11.06], [7.28, 13.67, 3.82], [0.08, 0.04, 10.42], [9.92, 2.35, 14.17], [1.74, 5.81, 12.29], [14.1, 2.03, 5.72], [0.68, 5.33, 0.36], [2.14, 10.9, 7.96], [6.97, 1.15, 12.42], [3.73, 10.61, 3.22], [7.36, 3.62, 6.02], [13.0, 6.99, 4.83], [5.15, 5.02, 12.87], [0.49, 11.91, 9.6], [12.28, 0.56, 4.24], [13.8, 5.5, 8.32], [12.98, 13.8, 0.11], [13.9, 10.71, 4.55], [0.85, 2.1, 9.24], [3.12, 0.6, 2.93], [3.68, 9.11, 13.55], [6.06, 2.5, 2.11], [5.57, 12.33, 2.35], [3.95, 6.45, 2.1], [1.17, 2.35, 2.74], [7.1, 4.05, 9.51], [13.12, 11.4, 13.35], [2.73, 12.57, 12.8], [7.65, 10.31, 8.82], [11.0, 9.81, 1.87], [6.68, 5.61, 4.65], [12.97, 5.7, 10.61], [10.8, 7.57, 13.14]], "Se": [[9.66, 9.01, 7.95], [2.55, 12.81, 4.48], [3.35, 9.4, 9.31], [7.52, 3.08, 14.01], [3.92, 6.99, 12.04], [0.48, 13.26, 1.84], [5.77, 2.94, 7.62], [11.16, 5.31, 4.27], [1.78, 7.19, 1.55], [2.27, 3.41, 0.7], [5.65, 13.48, 6.86], [5.0, 10.12, 5.58], [11.88, 0.16, 10.64], [0.93, 10.92, 11.84], [2.02, 5.52, 8.31], [8.55, 11.85, 4.94], [4.55, 2.09, 4.31], [7.75, 7.63, 5.32], [7.46, 11.19, 1.4], [7.46, 5.28, 2.47], [12.47, 7.08, 7.26], [13.41, 9.66, 0.89]], "Te": [[9.08, 13.99, 13.45], [6.22, 7.13, 9.31], [13.02, 2.46, 1.52], [12.53, 10.57, 8.9], [0.11, 7.68, 11.52], [12.91, 3.02, 7.97], [9.95, 2.18, 2.77], [1.32, 9.27, 6.06], [8.72, 12.73, 9.23], [4.44, 3.2, 11.05], [5.0, 0.19, 0.66], [10.5, 6.44, 10.61], [5.33, 8.58, 1.47], [4.14, 6.24, 4.74], [10.78, 10.59, 12.44], [2.1, 1.18, 7.09], [13.34, 12.85, 5.97], [9.25, 4.7, 7.57], [1.06, 0.5, 12.79], [3.59, 13.37, 10.37], [10.31, 0.95, 6.38], [5.8, 10.41, 12.24], [0.93, 4.29, 4.59], [11.19, 12.53, 2.28], [10.77, 5.38, 0.61], [12.91, 3.46, 11.9], [8.9, 2.06, 10.43], [11.55, 9.36, 4.54], [8.1, 7.39, 13.5]]}}, "density": {"method": "The volume that VASP's r²SCAN+rVV10 gave after the learned potential's quench.", "known_error": "It was about 4% under the measured density in 32 chalcogenide glasses and films.", "g_per_cm3": 5.22}, "thermal_conductivity": {"method": "Calculated by the harmonic theory of Allen and Feldman, in r²SCAN+rVV10 without spin, by our plane-wave PAW DFT code. That relaxed the cell's atoms again at its volume, to 0.003 eV/Å, and found its force constants by perturbation theory, at 300 eV and Γ. They were interpolated to 4×4×4 wavevectors, with the long-ranged forces of the Born charges. A mode's diffusivity sums its couplings to the others by the heat flux, and we gave that sum's delta function a Gaussian's standard deviation of 0.36 meV, which is four spacings of the lower half of the modes. The modes have Bose–Einstein statistics, and the structure is frozen at every temperature. Anharmonicity, the long free paths of sound waves, any electrons' heat and a film's interfaces are left out.", "known_error": "It usually reads low, and it failed its check on changes. For about 35 chalcogenide glasses and films at room temperature, it gave a median of about 0.75 of the measured value, and 0.6 to 1.15 for eight in ten. Most bulk selenides read about 0.7, as did Ge₂Sb₂Te₅, the best-measured film, while one laboratory's films and two Te-rich glasses mostly read high. It followed the changes among bulk Ge–Ga–Se glasses, but among like tellurides it did worse than assuming none. Other temperatures are unchecked, and many such glasses soften or crystallise below 600 K.", "at_300_k_w_per_m_k": 0.185, "along_x_y_and_z_at_300_k_w_per_m_k": [0.188, 0.157, 0.209], "by_temperature_w_per_m_k": {"100 K": 0.167, "150 K": 0.177, "200 K": 0.182, "250 K": 0.184, "300 K": 0.185, "400 K": 0.186, "500 K": 0.186, "600 K": 0.187}}, "dielectric_response": {"method": "Perturbation theory in r²SCAN+rVV10 by our DFT code, on one shifted k-point, with the ions' part from the harmonic modes at Γ. One soft mode can dominate that part in a cell.", "known_error": "These weren't checked against measurements, and defect levels in a quenched cell's gap can inflate them. In 99 chalcogenide cells the electronic constant was a median 6% above that of a method in VASP, and the static one 9%. In this cell, the program warned that the k-points may be too few for this response.", "electronic_dielectric_constant": 16.0, "static_dielectric_constant": 31.1, "mean_born_charges_e": {"Ge": 2.14, "Se": -2.27, "Te": -1.89}}, "run_times": ["r²SCAN+rVV10 relaxation, perturbation theory with a field and Allen–Feldman sums in our DFT code (100 atoms): 1,010 s on 16 vCPUs (AMD EPYC)."]}